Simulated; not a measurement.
{"formula": "YPd3Sn2", "space_group": "P6_3/mmc", "property": "optical response and colour of a metal", "method": {"name": "r²SCAN", "program": "dft", "known_error": "In our tests on 21 metals, its reflectance near 633 nm missed the measured one by 4 percentage points in the median, but by 19 to 28 in copper, TiN and AuAl₂, and in an earlier test by 38 in VN."}, "notes": ["The spectrum is that of independent particles, without local fields or spin–orbit coupling. The free electrons' damping isn't calculated, but taken as 0.1 eV. The transitions between bands are smeared by 0.1 eV, and their lifetimes, which would smooth peaks and dips, are left out.", "A reflectance is a flat surface's at normal incidence, and the colour is that of its mirror reflection in daylight. They and ε are means over polarisations. The film is free-standing and has that mean ε, and the sunlight is AM1.5G. The sphere is far smaller than the wavelength, and a value for a range is a mean over photon energy.", "The lowest plasmon is taken as the first energy at which ε₁ rises through zero with an ε₂ under 2, or under 5 if that zero is sharp. The strongest peak of energy loss can lie far higher. Over 8 eV ε₁ often grazes zero, so the plasmon can be many eV wide, and another zero could have counted. Its energy hasn't been tested against measurement."], "structure": {"cell": {"a": 4.594, "c": 12.68}, "sites": [["Y", "2b", 0, 0, 0.25], ["Pd", "2a", 0, 0, 0], ["Pd", "4f", "1/3", "2/3", 0.1302], ["Sn", "4f", "1/3", "2/3", 0.5896]], "relaxed_in": "r²SCAN", "starting_structure": "a guess, made by putting other elements into another crystal's structure, and relaxing or resizing it with learned potentials"}, "values": {"unscreened_plasma_energy_of_free_electrons_eV": 5.02, "least_unscreened_plasma_energy_over_polarisations_eV": 4.75, "polarisation_of_plasmon_and_onset": "none, as they are those of the mean ε", "lowest_plasmon_eV": 12.5, "interband_onset_eV": null, "reflectance_percent": {"450 nm": 43, "550 nm": 50, "633 nm": 54, "650 nm": 55}, "permittivity_at_633_nm": {"ε1": -4.0, "ε2": 13}, "interband_ε2": {"0.5 eV": 73, "0.75 eV": 37, "1 eV": 27, "1.25 eV": 18, "1.5 eV": 17, "2 eV": 13, "3 eV": 9.6, "5 eV": 6.5}, "plasmonic_quality_−ε1/ε2_at_633_nm": 0.3, "colour_CIELAB": {"L*": 76, "a*": 1, "b*": 6, "C*": 7}, "sunlight_absorbed_by_an_opaque_piece_percent": 39, "daylight_through_a_10_nm_film_percent": 35, "width_of_hyperbolic_range_eV": 0.0, "absorption_of_a_small_sphere_in_water_um2_per_um3": {"400 to 700 nm": 23, "700 to 1350 nm": 6.5}, "mean_interband_ε2_from_800_to_2500_nm": 30}, "ground_state": {"method": "r²SCAN", "program": "dft", "energy_above_hull_meV_per_atom": 22, "magnetic_order": "none"}, "notes_on_the_results": {"notes": ["The free electrons' plasma energy is 5.02 eV (5.1 across c and 4.7 along c). The mean ε₁ first rises through zero at 2.79 eV, but with an ε₂ of 9.2 that is too damped to count as a plasmon. The lowest zero that is sharp, or has little loss, is the plasmon at 12.50 eV.", "Up to 8 eV, the mean ε₂ of the transitions between bands has a local peak of 8.3 at 6.4 eV. It is already over 1 at 0.3 eV, the lowest energy that is looked at, so no onset is given. A clear window, in which it stays under 1 just above the plasmon, is looked for only where the plasmon lies under 5 eV.", "At 633 nm, depending on the polarisation, it reflects 52% across c and 57% along c, a contrast of 5 points.", "The absorption of a small sphere of it in water has no strong, clear peak between 0.5 and 5 eV, but rises to 65 μm² per μm³ by 5 eV. The sphere's plasmon needs ε₁ near −3.5 and a small ε₂.", "From 3.55 eV to 5.51 eV, ε₁ is negative for one polarisation and positive for another, and that is the widest of several such stretches. But to count as hyperbolic it has to be larger in size than ε₂ in both, and no such range is 0.05 eV wide. Within that stretch it comes nearest at 3.76 eV, where ε is −2.4 + 9.5i across c and 1.3 + 6.1i along c."]}, "run_times": {"this_property": ["r²SCAN single point with independent-particle optics (12 atoms, 400 k-points, 204 bands, k·p interpolation between the k-points): 2.4 min on 4 vCPUs (AMD EPYC)."]}}